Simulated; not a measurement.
{"formula": "CrOCl", "space_group": "Pmmn", "property": "relaxed structure and ground state", "method": {"name": "B3LYP", "program": "dft", "in_general": "The crystal is relaxed with density functional theory in a plane-wave PAW code, using B3LYP, a hybrid functional that was fitted to molecules, with a fifth of exact exchange, with spin. DFT starts from a learned potential's guess (PET-MAD or PET-OMat) where that lies near the starting structure, and from the starting structure too where the guess goes far. A few collinear magnetic orders are tried wherever a moment survives, and the relaxation keeps the starting symmetry unless such an order lowers it. All this is at 0 K, for perfectly ordered crystals, without zero-point energy, spin–orbit coupling, a Hubbard U or long-range dispersion forces. Here r²SCAN relaxes each crystal first and searches its magnetic orders. B3LYP then relaxes it again on a coarser k-mesh, and its energy is corrected to the usual mesh by the change that r²SCAN shows between the two. In HSE06, where we tested it, that leaves an error of about 2 meV per atom in an insulator, and up to 20 in a metal. Where both functionals give a crystal no moments and a gap of over 0.15 eV, and r²SCAN shows that the coarser mesh displaces its structure, that is corrected in the same way."}, "caution": "Some of these results are doubtful; see the notes after them.", "structure": {"origin_choice": 2, "cell": {"a": 3.229, "b": 3.888, "c": 11.71}, "sites": [["Cr", "2a", 0.25, 0.25, 0.0722], ["O", "2b", 0.25, 0.75, 0.0344], ["Cl", "2b", 0.25, 0.75, 0.7821]], "relaxed_in": "B3LYP", "starting_structure": "a calculated one from the Materials Project", "before_relaxation": {"space_group": "Pmmn", "origin_choice": 2, "cell": {"a": 3.19, "b": 3.867, "c": 7.952}, "sites": [["Cr", "2a", 0.25, 0.25, 0.106], ["O", "2b", 0.25, 0.75, 0.0522], ["Cl", "2b", 0.25, 0.75, 0.6814]]}}, "values": {"volume_Å3_per_atom": 24.5, "density_g_per_cm3": 2.34, "formation_energy_eV_per_atom": -2.025, "band_gap_eV": 3.54, "least_direct_gap_eV": 3.71, "magnetic_order": "ferromagnetic", "net_spin_moment_μB_per_formula_unit": 3.0, "largest_atomic_spin_moment_μB": 2.48}, "notes_on_the_results": {"notes": ["Relaxed CrOCl: space group Pmmn, 6 atoms in the primitive cell, 24.50 Å³ per atom, 2.34 g/cm³", "Neighbours: Cr has 4 O (2 at 1.99 and 2 at 2.04 Å) and 2 Cl at 2.35 Å [CrO₄Cl₂ octahedron, angles 82 to 105°]. O has 4 Cr (2 at 1.99 and 2 at 2.04 Å). Cl has 2 Cr at 2.35 Å (87° apart). The shortest Cr–Cr distance is 3.04 Å.", "The strongest bonds, judged by their lengths, form layers, and the shortest contact between those is Cl–Cl at 7.07 Å.", "Formation energy: −2.025 eV per atom, from antiferromagnetic bcc Cr (space group Im-3m), O₂ molecules and Cl₂ molecules.", "Magnetism: undecided, since B3LYP can't rank its best parallel and opposed orders. The results here are for the one that is ferromagnetic, with a net moment of 3.00 μB per formula unit (μ₀M = 0.476 T). The pairs that O bridges at over 140° are Cr–O–Cr at 3.89 Å (154°). The moments within atomic spheres, whose radii are about 0.4 of each atom's shortest bond and so grow with it, are Cr 2.48 μB. r²SCAN searched the magnetic orders from ten collinear starts, and its best with opposed spins was then relaxed in B3LYP, as were parallel spins. In B3LYP it lies 0.4 meV per Cr below them, give or take 12 on these k-meshes, which is too little to rank them. So that difference isn't given as the energy between orders. In r²SCAN itself, the best order with opposed spins lies within 0.1 meV per Cr of parallel spins.", "r²SCAN had relaxed the crystal to 16.48 Å³ per atom.", "Band gap (B3LYP): 3.54 eV, indirect, from the zone-boundary point k = (0, 0, 0.5) to a point near k = (0.29, 0, 0.47). Both edges belong to the majority spin. The least direct gap within one spin is 3.71 eV, at the zone-boundary point k = (0, 0, 0.5). On this structure r²SCAN's gap is 1.58 eV, and its least direct gap within one spin is 1.73 eV. Here k is in the reciprocal axes of the conventional cell."], "on_the_method": {"caveats": ["Its layers, chains or molecules are all but unbound in this functional, so its volume probably depends on where the relaxation stopped."]}}, "run_times": {"this_calculation": ["r²SCAN single point, 16 runs: from 3 s (6 atoms, 60 k-points, light settings) to 13 s (12 atoms, 126 k-points, spin-polarised) on 4 vCPUs (AMD EPYC), summing to 98 s.", "r²SCAN relaxation (6 atoms, 80 k-points, spin-polarised, 8 steps): 10 s on 4 vCPUs (AMD EPYC).", "r²SCAN relaxation, 5 runs (spin-polarised): from 4 s (6 atoms, 448 k-points, 2 steps) to 11 s (24 atoms, 24 k-points, 7 steps) on 16 vCPUs (AMD EPYC), summing to 38 s.", "B3LYP single point, 2 runs (spin-polarised): 10 s (6 atoms, 72 k-points) and 22 s (12 atoms, 36 k-points) on 16 vCPUs (AMD EPYC).", "PBEsol+U single point, 2 runs (spin-polarised): 4 s (6 atoms, 30 k-points) and 5 s (12 atoms, 18 k-points) on 4 vCPUs (AMD EPYC).", "B3LYP single point, 2 runs (spin-polarised): 25 s (6 atoms, 72 k-points) and 1.8 min (12 atoms, 36 k-points) on 16 vCPUs (AMD EPYC).", "B3LYP relaxation, 4 runs (spin-polarised): from 11 s (6 atoms, 36 k-points, 2 steps) to 3.3 min (12 atoms, 36 k-points, 21 steps) on 16 vCPUs (AMD EPYC), summing to 6.0 min.", "r²SCAN single point with band energies (6 atoms, 240 k-points, bands at 111 k-points, spin-polarised): 7 s on 16 vCPUs (AMD EPYC).", "r²SCAN single point with band energies (6 atoms, 240 k-points, bands at 33 k-points, spin-polarised): 12 s on 4 vCPUs (AMD EPYC).", "B3LYP single point with band energies (6 atoms, 64 k-points, bands at 3 k-points, spin-polarised): 16 s on 16 vCPUs (AMD EPYC).", "Together these used 2.8 vCPU-hours."]}}